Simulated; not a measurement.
{"formula": "Ti3InH", "space_group": "Pm-3m", "property": "plasma frequency and Fermi velocity", "method": {"name": "r²SCAN", "program": "The DFT code and BoltzTraP2 26.3.1", "known_error": "In our tests on 28 metals, its plasma frequencies missed the measured ones by 13% in the median and were mostly too high, most of all in the magnets Fe and FeSn, at 1.7 and 2.6 times the measured."}, "notes": ["BoltzTraP2 interpolated the bands from 354 irreducible k-points. The sums over the Fermi surface are at 300 K, without spin–orbit coupling, averaged over magnetic domains. The plasma frequency is Drude's, unscreened. All electrons are taken to have one mean free path λ, which isn't calculated. Correlations that make electrons heavier are left out.", "These are the figures of the magnetic order that is given, and can change much with that order."], "caution": "The crystal's structure or ground state is in some doubt; see the notes after the results.", "structure": {"cell": {"a": 4.176}, "sites": [["Ti", "3c", 0, 0.5, 0.5], ["In", "1a", 0, 0, 0], ["H", "1b", 0.5, 0.5, 0.5]], "relaxed_in": "r²SCAN", "starting_structure": "a calculated one, made by putting other elements into a structure from the Materials Project or the Crystallography Open Database and relaxing it with the learned potential PET-OMat"}, "values": {"plasma_frequency_eV": 2.01, "rms_fermi_velocity_1e5_m_per_s": 1.58, "resistivity_times_mean_free_path_1e-16_ohm_m2": 21.6}, "ground_state": {"method": "r²SCAN", "program": "dft", "energy_above_hull_meV_per_atom": 0, "magnetic_order": "antiferromagnetic"}, "notes_on_the_results": {"notes": ["On their own k-mesh, these sums have 0.90 states per eV and atom at the Fermi level.", "The remaining notes are on the crystal's structure and ground state.", "DFT often gives a metal weak moments that the real one lacks, so this one's may not be real.", "In its magnetic order, a distortion strains the crystal by up to 2.4%, which is averaged out in the structure that is given."]}, "run_times": {"this_property": ["r²SCAN single point with band energies, 5 runs (10 atoms, 864 k-points, spin-polarised): from 24 s (bands at 60 k-points) to 99 s (bands at 320 k-points) on 16 vCPUs (Intel Xeon), summing to 3.7 min.", "BoltzTraP2, band interpolation and Boltzmann transport, 3 runs (10 atoms, 14 bands): from 6 s (60 irreducible k-points) to 7 s (147 irreducible k-points) on 4 vCPUs (AMD EPYC), summing to 19 s.", "Together these used 60 vCPU-minutes."]}}